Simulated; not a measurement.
{"formula": "C16H16N2O", "space_group": "P-1", "property": "electric field gradients and quadrupole couplings", "method": {"name": "r²SCAN+rVV10", "program": "dft", "known_error": "In our tests on 74 crystals, 83 quadrupole couplings of various elements lay typically 10% from the measured ones, and within 25% four times in five, though small ones can be far off."}, "notes": ["The gradients are for atoms at rest. Vzz is the tensor's principal value of largest size. A coupling is the size of eQVzz/h, for the isotope's tabulated quadrupole moment Q (Stone, IAEA, INDC(NDS)-0833, 2021). A site's number counts its element's sites in the structure's order.", "Our tests had no ²H, and no ¹⁴N in a molecule. Where water or a CH₃, NH₃ or NH₄ group turns, a measured coupling is an average, and can be far smaller.", "The remaining notes are on the crystal's structure and ground state.", "In a crystal of molecules, the gap in r²SCAN+rVV10 was typically 35 to 45% narrower than by G₀W₀ in our tests."], "caution": "Some of these results are doubtful; see the notes after them.", "structure": {"cell": {"a": 8.26, "b": 8.521, "c": 9.87, "alpha": 88.21, "beta": 72.92, "gamma": 65.44}, "sites": [["C", "2i", 0.0158, 0.2393, 0.4758], ["C", "2i", 0.0785, 0.1118, 0.8237], ["C", "2i", 0.0823, 0.1385, 0.5792], ["C", "2i", 0.1267, 0.201, 0.334], ["C", "2i", 0.1446, 0.3782, 0.7825], ["C", "2i", 0.1626, 0.2306, 0.8532], ["C", "2i", 0.2137, 0.7092, 0.2284], ["C", "2i", 0.2229, 0.4846, 0.8115], ["C", "2i", 0.2613, 0.9961, 0.5373], ["C", "2i", 0.258, 0.1924, 0.9543], ["C", "2i", 0.3033, 0.0629, 0.2927], ["C", "2i", 0.321, 0.4439, 0.9098], ["C", "2i", 0.3224, 0.8822, 0.6411], ["C", "2i", 0.3388, 0.2973, 0.9814], ["C", "2i", 0.369, 0.9606, 0.3938], ["C", "2i", 0.4844, 0.709, 0.5976], ["H", "2i", 0.0176, 0.899, 0.0771], ["H", "2i", 0.0697, 0.4103, 0.7046], ["H", "2i", 0.076, 0.2803, 0.2544], ["H", "2i", 0.1211, 0.6517, 0.4932], ["H", "2i", 0.2073, 0.6007, 0.758], ["H", "2i", 0.229, 0.5749, 0.2223], ["H", "2i", 0.2896, 0.7226, 0.2975], ["H", "2i", 0.2761, 0.7366, 0.1222], ["H", "2i", 0.2702, 0.0778, 0.0093], ["H", "2i", 0.3906, 0.0338, 0.1827], ["H", "2i", 0.381, 0.5288, 0.9302], ["H", "2i", 0.3857, 0.276, 0.4483], ["H", "2i", 0.4163, 0.2644, 0.058], ["H", "2i", 0.4695, 0.6374, 0.5156], ["H", "2i", 0.5056, 0.8517, 0.3609], ["H", "2i", 0.4951, 0.6359, 0.6894], ["O", "2i", 0.2686, 0.8408, 0.8802], ["N", "2i", 0.0207, 0.8354, 0.2796], ["N", "2i", 0.2309, 0.9318, 0.7774]], "relaxed_in": "r²SCAN+rVV10", "starting_structure": "a measured one from the Crystallography Open Database"}, "values": {"sites": {"C1": {"Vzz_1e21_V_per_m2": 1.69, "asymmetry": 0.46}, "C2": {"Vzz_1e21_V_per_m2": -3.22, "asymmetry": 0.77}, "C3": {"Vzz_1e21_V_per_m2": -2.55, "asymmetry": 0.62}, "C4": {"Vzz_1e21_V_per_m2": 3.16, "asymmetry": 0.12}, "C5": {"Vzz_1e21_V_per_m2": 2.76, "asymmetry": 0.16}, "C6": {"Vzz_1e21_V_per_m2": 2.42, "asymmetry": 0.58}, "C7": {"Vzz_1e21_V_per_m2": 3.03, "asymmetry": 0.17}, "C8": {"Vzz_1e21_V_per_m2": 2.99, "asymmetry": 0.14}, "C9": {"Vzz_1e21_V_per_m2": 1.37, "asymmetry": 0.85}, "C10": {"Vzz_1e21_V_per_m2": 2.88, "asymmetry": 0.1}, "C11": {"Vzz_1e21_V_per_m2": 2.31, "asymmetry": 0.12}, "C12": {"Vzz_1e21_V_per_m2": 3.09, "asymmetry": 0.1}, "C13": {"Vzz_1e21_V_per_m2": -1.81, "asymmetry": 0.4}, "C14": {"Vzz_1e21_V_per_m2": 3.05, "asymmetry": 0.09}, "C15": {"Vzz_1e21_V_per_m2": 2.91, "asymmetry": 0.23}, "C16": {"Vzz_1e21_V_per_m2": 1.09, "asymmetry": 0.68}, "H1": {"Vzz_1e21_V_per_m2": 2.42, "asymmetry": 0.06, "isotope": "2H", "quadrupole_coupling_size_MHz": 0.167, "highest_NQR_line_MHz": 0.128}, "H2": {"Vzz_1e21_V_per_m2": 2.88, "asymmetry": 0.07, "isotope": "2H", "quadrupole_coupling_size_MHz": 0.199, "highest_NQR_line_MHz": 0.153}, "H3": {"Vzz_1e21_V_per_m2": 2.88, "asymmetry": 0.06, "isotope": "2H", "quadrupole_coupling_size_MHz": 0.199, "highest_NQR_line_MHz": 0.152}, "H4": {"Vzz_1e21_V_per_m2": 2.92, "asymmetry": 0.09, "isotope": "2H", "quadrupole_coupling_size_MHz": 0.202, "highest_NQR_line_MHz": 0.156}, "H5": {"Vzz_1e21_V_per_m2": 2.9, "asymmetry": 0.06, "isotope": "2H", "quadrupole_coupling_size_MHz": 0.2, "highest_NQR_line_MHz": 0.153}, "H6": {"Vzz_1e21_V_per_m2": 2.64, "asymmetry": 0.07, "isotope": "2H", "quadrupole_coupling_size_MHz": 0.183, "highest_NQR_line_MHz": 0.14}, "H7": {"Vzz_1e21_V_per_m2": 2.75, "asymmetry": 0.06, "isotope": "2H", "quadrupole_coupling_size_MHz": 0.19, "highest_NQR_line_MHz": 0.146}, "H8": {"Vzz_1e21_V_per_m2": 2.72, "asymmetry": 0.08, "isotope": "2H", "quadrupole_coupling_size_MHz": 0.188, "highest_NQR_line_MHz": 0.145}, "H9": {"Vzz_1e21_V_per_m2": 2.83, "asymmetry": 0.07, "isotope": "2H", "quadrupole_coupling_size_MHz": 0.195, "highest_NQR_line_MHz": 0.15}, "H10": {"Vzz_1e21_V_per_m2": 2.95, "asymmetry": 0.08, "isotope": "2H", "quadrupole_coupling_size_MHz": 0.204, "highest_NQR_line_MHz": 0.157}, "H11": {"Vzz_1e21_V_per_m2": 2.88, "asymmetry": 0.04, "isotope": "2H", "quadrupole_coupling_size_MHz": 0.199, "highest_NQR_line_MHz": 0.152}, "H12": {"Vzz_1e21_V_per_m2": 2.74, "asymmetry": 0.03, "isotope": "2H", "quadrupole_coupling_size_MHz": 0.189, "highest_NQR_line_MHz": 0.143}, "H13": {"Vzz_1e21_V_per_m2": 2.76, "asymmetry": 0.07, "isotope": "2H", "quadrupole_coupling_size_MHz": 0.191, "highest_NQR_line_MHz": 0.147}, "H14": {"Vzz_1e21_V_per_m2": 2.8, "asymmetry": 0.04, "isotope": "2H", "quadrupole_coupling_size_MHz": 0.194, "highest_NQR_line_MHz": 0.147}, "H15": {"Vzz_1e21_V_per_m2": 2.85, "asymmetry": 0.07, "isotope": "2H", "quadrupole_coupling_size_MHz": 0.197, "highest_NQR_line_MHz": 0.151}, "H16": {"Vzz_1e21_V_per_m2": 2.82, "asymmetry": 0.02, "isotope": "2H", "quadrupole_coupling_size_MHz": 0.195, "highest_NQR_line_MHz": 0.147}, "O": {"Vzz_1e21_V_per_m2": 24.6, "asymmetry": 0.52, "isotope": "17O", "quadrupole_coupling_size_MHz": 15.2, "highest_NQR_line_MHz": 4.37}, "N1": {"Vzz_1e21_V_per_m2": -11.2, "asymmetry": 0.06, "Vzz_axis": "at 83° to its shortest bond (to C)", "isotope": "14N", "quadrupole_coupling_size_MHz": 5.55, "highest_NQR_line_MHz": 4.25}, "N2": {"Vzz_1e21_V_per_m2": 4.03, "asymmetry": 0.76, "Vzz_axis": "towards a neighbouring O", "isotope": "14N", "quadrupole_coupling_size_MHz": 1.99, "highest_NQR_line_MHz": 1.87}}}, "ground_state": {"method": "r²SCAN+rVV10", "program": "dft", "energy_above_hull_meV_per_atom": 214, "magnetic_order": "none"}, "notes_on_the_results": {"notes": ["By Löwdin's projections, N1's p orbital along the axis of Vzz holds 1.65 electrons, and the two across it 1.15 each on average; N2's p orbital along the axis of Vzz holds 1.02 electrons, and the two across it 1.27 each on average. These counts move charge from anions to cations, so they compare only between sites with like neighbours, and to about 0.03 electron. In our tests such counts followed large changes of a gradient, but not always those of about 10%.", "Where the asymmetry is near 1, Vzz's sign and axis say little.", "The remaining notes are on the crystal's structure and ground state.", "Its volume ends 6% smaller than in the measured structure from which it began. The calculation leaves out thermal and zero-point expansion."]}, "run_times": {"this_property": ["r²SCAN+rVV10 single point with electric field gradients (70 atoms, 80 k-points): 27 s on 16 vCPUs (AMD EPYC).", "r²SCAN+rVV10 single point (70 atoms, 80 k-points): 55 s on 16 vCPUs (Intel Xeon).", "Together these used 22 vCPU-minutes."]}}